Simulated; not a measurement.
{"formula": "VCuSi", "space_group": "Pnma", "property": "magnetic ground state among collinear orders", "method": {"name": "r²SCAN", "program": "dft", "known_error": "On metals of V to Ni other than oxides and halides in our tests, it told rightly whether a magnet has a net moment or is an antiferromagnet in 82 of 96, made strong magnets' net moments 14% too large on average, and gave moments to 13 of 22 that have no magnetic order. Its competing phases and elements may have used any of our builds. Put on one zero, their energies agreed within 0.13 meV per atom in nine of ten, but about one magnetic run in fifty ended in another state."}, "notes": ["The moments are spins alone, and a site's is that within a sphere whose radius is about 0.4 of its atom's shortest bond.", "Plain r²SCAN's moments in the antiferromagnetic metals that we tested were about right where the measured ones are large, but 1 to 2 μB too high where those are about 2 μB or less. Plain r²SCAN also gives moments, small or large, to many metals that have no magnetic order."], "caution": "Some of these results are doubtful; see the notes after them.", "structure": {"cell": {"a": 6.076, "b": 3.512, "c": 7.126}, "sites": [["V", "4c", 0.0263, 0.25, 0.1611], ["Cu", "4c", 0.1435, 0.25, 0.559], ["Si", "4c", 0.2665, 0.25, 0.8626]], "relaxed_in": "r²SCAN", "starting_structure": "a calculated one from the Alexandria database"}, "values": {"magnetic_order": "antiferromagnetic", "kind_of_order_is_decided_in_this_method": true, "net_moment_μB_per_formula_unit": 0.0, "site_moments_μB": {"V": [1.0, -1.0], "Si": [0.03, -0.03]}, "list_of_orders": [{"order": "the ground state's order (spins opposed in all of the V–V pairs at 2.88 Å and half at 3.28 Å)", "energy_meV_per_magnetic_atom": -13.8}, {"order": "spins opposed in all of the V–V pairs at 2.88 Å and all at 3.28 Å (0.6 μB on V)", "energy_meV_per_magnetic_atom": -2.9}, {"order": "spins opposed in all of the V–V pairs at 2.88 Å and none at 3.28 Å (0.6 μB on V)", "energy_meV_per_magnetic_atom": -2.3}, {"order": "no moments", "energy_meV_per_magnetic_atom": 0}]}, "ground_state": {"method": "r²SCAN", "program": "dft", "energy_above_hull_meV_per_atom": 59}, "notes_on_the_results": {"notes": ["By their coarse meshes of k-points, the list's energies can be several meV off.", "Spins are opposed in all of the V–V pairs at 2.91 Å and in half at 3.29 Å. The spins form (101) layers 1.5 to 3.1 Å apart, two up and two down. Only some starts reach its moments, and DFT often gives such a metal moments that the real one lacks, so this one's may not be real.", "This is the lowest state found from 16 collinear starts. The list's distances and energies, per V, are from rougher runs with fewer k-points, on the structure relaxed from parallel spins. With the two compared states relaxed and with the full k-points, this state lies 17.6 meV per V below the state without moments. The list leaves out further states, from +0.2 up.", "In its magnetic order, a distortion shifts atoms by up to 0.01 Å, which is averaged out in the structure that is given."]}}